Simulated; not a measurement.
{"formula": "ZrSe2", "space_group": "P-3m1", "property": "relaxed structure and ground state", "method": {"name": "RPBE", "program": "dft", "in_general": "The crystal is relaxed with density functional theory in a plane-wave PAW code, using RPBE, a GGA functional, with spin. DFT starts from a learned potential's guess (PET-MAD or PET-OMat) where that lies near the starting structure, and from the starting structure too where the guess goes far. A few collinear magnetic orders are tried wherever a moment survives, and the relaxation keeps the starting symmetry unless such an order lowers it. All this is at 0 K, for perfectly ordered crystals, without zero-point energy, spin–orbit coupling, a Hubbard U or long-range dispersion forces."}, "caution": "Some of these results are doubtful; see the notes after them.", "values": {"volume_Å3_per_atom": 34.88, "density_g_per_cm3": 3.95, "formation_energy_eV_per_atom": -1.329, "band_gap_eV": 0.6, "least_direct_gap_eV": 1.18, "magnetic_order": "none"}, "structure": {"cell": {"a": 3.838, "c": 8.202}, "sites": [["Zr", "1a", 0, 0, 0], ["Se", "2d", "1/3", "2/3", 0.1931]], "relaxed_in": "RPBE", "starting_structure": "a calculated one from the Materials Project", "before_relaxation": {"space_group": "P-3m1", "cell": {"a": 3.811, "c": 6.4}, "sites": [["Zr", "1a", 0, 0, 0], ["Se", "2d", "1/3", "2/3", 0.2441]]}}, "notes_on_the_results": {"notes": ["Relaxed ZrSe₂: space group P-3m1, 3 atoms in the primitive cell, 34.88 Å³ per atom, 3.95 g/cm³", "Neighbours: Zr has 6 Se at 2.72 Å [ZrSe₆ octahedron]. Se has 3 Zr at 2.72 Å. The shortest Zr–Zr distance is 3.84 Å.", "The strongest bonds, judged by their lengths, form layers, and the shortest contact between those is Se–Se at 5.50 Å.", "DFT ends in this structure from a learned potential's guess, which lay near the starting structure.", "Formation energy: −1.329 eV per atom, from hcp Zr (space group P6_3/mmc) and trigonal Se (space group P3_121).", "Magnetism: no moments survive from a start with parallel spins.", "Band gap (RPBE): 0.60 eV, indirect, from Γ to L. The least direct gap is 1.18 eV, at Γ."], "on_the_method": {"caveats": ["Its layers, chains or molecules are all but unbound in this functional, so its volume probably depends on where the relaxation stopped."]}}, "run_times": {"this_calculation": ["RPBE single point, 2 runs (3 atoms): 2 s (576 k-points) and 7 s (144 k-points, spin-polarised) on 4 vCPUs.", "RPBE relaxation, 3 runs (3 atoms): from 5 s (243 k-points, 4 steps) to 19 s (288 k-points, 17 steps) on 4 vCPUs (AMD EPYC), summing to 32 s.", "RPBE single point with band energies, 3 runs (3 atoms, 243 k-points): from 1 s (bands at 11 k-points) to 3 s (bands at 140 k-points) on 4 vCPUs (AMD EPYC), summing to 6 s.", "Together these used 3.1 vCPU-minutes."]}}